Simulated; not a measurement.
{"formula": "Sc3GaTe6", "space_group": "Cmc2_1", "property": "self-trapping of a carrier as a small polaron", "of": {"carrier": "hole"}, "method": {"name": "r²SCAN+rVV10 supercell at one k-point, searched from several distortions in PBEsol, with the carrier's self-interaction avoided by taking its energy from an orbital of the distorted, neutral cell and its forces from a run with a twentieth of it", "program": "VASP 6.6.1, with our DFT code for the permittivities", "known_error": "In 34 cases in oxides and halides, of which only three were free holes, it agreed with measurement on whether a carrier traps itself."}, "notes": ["Only a few of the crystal's bonds and sites were distorted, so a trap elsewhere isn't ruled out.", "The values leave out spin–orbit coupling.", "The remaining notes are on the crystal's structure and ground state.", "Without spin–orbit coupling, a narrow gap in r²SCAN+rVV10 of a compound of Sb, Te, Hg or Tl can be too wide as well as too narrow."], "values": {"trapping_energy_eV": 0.0}, "structure": {"cell": {"a": 11.577, "b": 14.314, "c": 6.951}, "sites": [["Sc", "4a", 0, 0.0924, 0], ["Sc", "8b", 0.1815, 0.4036, 0.11], ["Ga", "4a", 0, 0.2938, 0.6392], ["Te", "4a", 0, 0.2793, 0.267], ["Te", "4a", 0, 0.462, 0.7975], ["Te", "8b", 0.1648, 0.039, 0.3017], ["Te", "8b", 0.1721, 0.225, 0.8374]], "relaxed_in": "r²SCAN+rVV10", "starting_structure": "a calculated one from the Alexandria database"}, "ground_state": {"method": "r²SCAN+rVV10", "program": "our DFT code", "energy_above_hull_meV_per_atom": 108, "magnetic_order": "none"}, "notes_on_the_results": {"notes": ["The supercell has 60 atoms, and its images lie 11.5 Å apart. In that cell, at one mean-value k-point, away from Γ, VASP relaxed six starting distortions with PBEsol, in which none bound the hole, and then the likeliest of them with r²SCAN+rVV10. In r²SCAN+rVV10, at that k-point, the undistorted cell's highest filled orbital is 72% on Te and 27% on Sc, counting only what lies within spheres about the atoms.", "No self-trapped hole was found. From the likeliest starting structure it spread too far to count as localised in both functionals, even when the forces that it exerts on the atoms were artificially increased. So the trapping energy is given as 0. A large polaron, wider than the cell, isn't ruled out.", "A starting distortion around a single atom was calculated for Te and Sc, and for no other element. A lower state may have been missed, since the starting structures covered two of the four sites of Te."]}, "run_times": {"this_property": ["Our DFT code, r²SCAN single point, 2 runs (20 atoms): 39 s (16 k-points) and 1.7 min (64 k-points) on 4 vCPUs (Intel Xeon).", "Our DFT code, r²SCAN single point with band energies, 2 runs (20 atoms, 48 k-points): 62 s (bands at 20 k-points) and 2.0 min (bands at 67 k-points) on 16 vCPUs (AMD EPYC).", "Our DFT code, r²SCAN single point with band energies (20 atoms, 48 k-points, bands at 7 k-points): 2.2 min on 4 vCPUs (Intel Xeon).", "Our DFT code, r²SCAN DFPT Γ-point phonons, permittivity and Born charges with their ground state (20 atoms, 64 k-points, 240-point k-mesh for the field's response in a reduced basis): 1.9 h on 16 vCPUs (AMD EPYC)."]}}